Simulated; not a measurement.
{"fragment": "Ru(C6H6)(chd)", "formula": "RuC12H14", "covered_by": "chd*, 2 in the cell, or 1.3 a nm²", "abbreviations": {"chd": "1,3-cyclohexadiene, C6H8", "C6H6": "benzene, C6H6"}, "face": "Ru(0001)", "about": "Part of a network of reactions for the thermal atomic layer deposition of Ru on itself. The slab was cut from the crystal at rev-vdW-DF2's lattice (a = 2.711, c = 4.276 Å), and is 6.4 Å thick, with its lowest 50% of atoms held. In rev-vdW-DF2's tests of this slab with Cl, CO and an adatom, a finer k-mesh than the energies' moved an energy of adsorption by up to 0.01 eV (0.5%), a wider cell (where the site was the same) by 0.01 eV (0.6%), and more held layers by 0.07 eV (3.3%), where the percentages are of those energies' mean size.", "method": "Plane-wave PAW DFT in our DFT code. rev-vdW-DF2 made the structures and vibrations, from starts that learned potentials proposed, and r²SCAN+rVV10, optB88-vdW and RPBE are single points on those structures. optB88-vdW is close kin to rev-vdW-DF2, so their agreement shows little. RPBE has no dispersion, so it binds large fragments too weakly, to the slab and to each other. A star marks what is adsorbed. Energies are electronic, with no zero-point energy unless they say so. PET-MAD ran with D3 dispersion. The slab is Ru100, with its lowest 50 atoms held, in a cell of 1.59 nm² by 30 Å, with a dipole correction. Its k-mesh is 2×2 shifted for structures and 3×3 shifted for energies, which are extrapolated from a Gaussian smearing of 0.2 eV. Each energy had a search for lower electronic states. rev-vdW-DF2's also tested for a magnet, and the other methods have spin only where it found one. In a bond or a structure the slab's atoms are marked (s) and the layer's (l), and z is from the slab's highest atom under the layer alone. Atoms count as bonded within 1.22 times the sum of their covalent radii plus 0.1 Å, and hollows of different stacking aren't told apart. Wavenumbers are with the slab held still, so by the reduced mass the stretch of a bond to one of its atoms is too low, by up to about half where that atom is much the lighter. The layer is held still too, so the stretch of a heavy atom's bond to one of its light atoms can be several times too low. The layer's copies are spectators, and whatever the equation names is added to them. Every structure has that same count, which stay whole on the slab but are arranged anew, and its energy is taken against the layer alone, as its own search arranged it, which needn't be the lowest way. What is added can squeeze the spectators into the rest of a small cell, which can cost more than on a wide face at this coverage. Only a metal atom that is added, bare or in a complex, may bond to spectators, and not if one of its ligands is their like. Any other bond to one counts as another species, and so as another step. Whether such a layer would form, or last at a process's temperature, isn't tested here.", "the_layer_alone_in_rev-vdW-DF2": {"copies_by_their_bonds": {"C to 1 Ru (×3); C to 2 Ru; H to 1 Ru": 2}}, "known_errors": ["Against 9 binding energies of H, O and small molecules on Ru, Rh and Ir, derived from measurements, the mean absolute error was 0.33 eV (29% of the mean size) in rev-vdW-DF2, 0.49 (43%) in r²SCAN+rVV10, 0.33 (29%) in optB88-vdW and 0.29 (25%) in RPBE. In rev-vdW-DF2, all of them were too strong. RPBE's error is mostly that of NH₃ and two alkanes, which it binds too weakly or not at all. In rev-vdW-DF2, 7 differences between them of over 0.2 eV (0.61 on average) were 25% off, and 100% had the right sign. So rev-vdW-DF2 missed our pass mark (0.2 eV and 25%, with differences under 50% off and 85% right in sign). Trends between faces are barely tested. No measured case had a halogen, a precursor or a large ligand, or was on Mo or a compound.", "In all 26 whole reactions that were checked against tabulated enthalpies (of metal halides, carbonyls and RuO₄), all four methods put the way from the gaseous precursor to the film too far uphill, by a mean 1.6 to 1.9 eV a molecule (47% to 57% of the mean size). Their spread doesn't show this error, and how it's shared among the steps is unknown.", "That check is of clean faces. Among spectators only two values were checked, water's binding among O on Ru and CO's barrier to burning among O on Rh (with 0.44 of a layer, against the measured 0.5), and the mean absolute error was 0.18 eV (20% of the mean size) in rev-vdW-DF2, 0.33 (37%) in r²SCAN+rVV10, 0.18 (21%) in optB88-vdW and 0.27 (30%) in RPBE. These are too few for a pass.", "A lower arrangement may exist. A fragment that is no step's reactant has seldom had such a start.", "Of 161 random states and tops on covered faces, a search twice as long from another seed found one lower by over 0.1 eV for 29 (18%), by 1.12 eV at most, and only a higher one for 25. It found one for 1 of the 2 that had none.", "In 14 random cases with no spin in the narrower cells, VASP's r²SCAN+rVV10 gave the saddles' heights over their two ends within 0.008 eV of this program's on average (1.0% of their mean size), and 0.04 eV at worst."], "search": "The learned potential PET-MAD relaxed 56 starts, and then 48 changes to the lowest. The starts brought the free molecule down onto the layer or into a hole in it, or took its poses from the clean face, so a lower form may lie behind a barrier. Another learned potential relaxed the lowest again. DFT relaxed 6 of the proposed structures.", "reaction": "Ru(C6H6)(chd)(g) → Ru(C6H6)(chd)*", "its_energy_eV": {"covered": {"rev-vdW-DF2": -1.23, "r²SCAN+rVV10": -1.52, "optB88-vdW": -1.24, "RPBE": 0.93, "range": "2.45 eV, 199% of their mean size (0.29 eV without RPBE)", "signs": "differ, but only by RPBE's"}, "clean": {"rev-vdW-DF2": -1.76, "r²SCAN+rVV10": -2.15, "optB88-vdW": -1.65, "RPBE": 0.2}}, "rise_from_the_clean_face_eV": {"rev-vdW-DF2": 0.53, "r²SCAN+rVV10": 0.63, "optB88-vdW": 0.41, "RPBE": 0.74, "range": "0.33 eV, 57% of their mean size (0.22 eV without RPBE)", "signs": "agree"}, "in_rev-vdW-DF2": {"bonded": "C to 1 Ru (×5)", "bonded_on_the_clean_face": "C to 1 Ru (×3)", "bonds_to_the_slab_Å": {"C18–Ru(s)": [2.26], "C20–Ru(s)": [2.33], "C22–Ru(s)": [2.24], "C24–Ru(s)": [2.28], "C26–Ru(s)": [2.25]}, "own_bonds_Å": {"Ru1–C2": 2.12, "Ru1–C4": 2.12, "C2–C4": 1.43, "Ru1–C6": 2.14, "C4–C6": 1.44, "C6–C8": 1.52, "C8–C11": 1.54, "Ru1–C14": 2.14, "C2–C14": 1.44, "C11–C14": 1.52, "Ru1–C16": 2.12, "Ru1–C18": 2.32, "C16–C18": 1.46, "Ru1–C20": 2.33, "C18–C20": 1.48, "Ru1–C22": 2.27, "C20–C22": 1.47, "Ru1–C24": 2.32, "C22–C24": 1.48, "Ru1–C26": 2.33, "C16–C26": 1.46, "C24–C26": 1.48}, "bader_charge_e": -0.24, "bader_charges_e": {"Ru1": 0.67, "C2": -0.1, "C4": -0.11, "C6": -0.11, "C8": 0.06, "C11": 0.06, "C14": -0.11, "C16": -0.1, "C18": -0.16, "C20": -0.17, "C22": -0.21, "C24": -0.18, "C26": -0.15}, "work_function_eV": {"the_layer_alone": 4.05, "with_it": 3.63}, "wavenumbers_cm-1": "30 37 61 66 82 88 104 122 169 201 226 283 310 364 391 397 416 421 446 503 512 534 544 572 617 642 769 783 791 812 822 828 845 850 854 860 866 885 898 914 920 954 981 992 1005 1048 1050 1054 1091 1093 1122 1162 1221 1236 1242 1261 1295 1308 1322 1323 1345 1358 1379 1409 1409 1435 1448 2892 2906 2939 2959 3009 3018 3020 3021 3034 3047 3057 3058 3062 3072", "to_the_nearest_spectators_Å": ["H25–H(l) 2.09", "H17–H(l) 2.49"], "structure_Å": "Ru1 0.00 0.00 3.90; C2 0.73 0.73 5.75; H3 1.29 1.67 5.81; C4 -0.70 0.72 5.76; H5 -1.28 1.64 5.84; C6 -1.29 -0.57 5.51; H7 -2.37 -0.58 5.32; C8 -0.73 -1.81 6.17; H9 -1.11 -1.89 7.21; H10 -1.11 -2.70 5.64; C11 0.81 -1.80 6.16; H12 1.22 -1.86 7.19; H13 1.20 -2.68 5.63; C14 1.34 -0.54 5.48; H15 2.41 -0.54 5.27; C16 -0.05 1.59 2.50; H17 -0.07 2.65 2.75; C18 -1.29 0.90 2.19; H19 -2.23 1.35 2.50; C20 -1.25 -0.57 2.03; H21 -2.17 -1.12 2.26; C22 0.02 -1.31 2.04; H23 0.04 -2.34 2.42; C24 1.26 -0.51 2.02; H25 2.20 -1.02 2.27; C26 1.23 0.96 2.17; H27 2.14 1.46 2.49; Ru(s) -1.40 0.50 -0.03; Ru(s) -0.01 -1.87 -0.13; Ru(s) 1.39 0.49 -0.02; H(l) 2.70 -2.89 3.06; H(l) 1.26 4.75 2.55"}, "run_times": ["a search for a fragment's layers with the learned potential PET-MAD (226 atoms): 4,389 s on 16 vCPUs (AMD EPYC).", "anneals by molecular dynamics, and relaxations with a learned potential, and not DFT (128 atoms): 90 s on one shared H100.", "relaxations with a learned potential, and not DFT, 2 runs (128 to 155 atoms): 2 s each on one shared H100.", "rev-vdW-DF2 relaxation of a slab in our DFT code, 11 runs (128 to 155 atoms): 242 to 4,473 s each on 16 vCPUs (AMD EPYC, Intel Xeon).", "rev-vdW-DF2 single point on a slab in our DFT code, with a search for lower electronic states, 2 runs (128 atoms): 78 to 749 s each on 16 vCPUs (AMD EPYC).", "a search for a fragment's poses with the learned potential PET-MAD (127 atoms): 364 s on 16 vCPUs (AMD EPYC).", "a search for a fragment's poses among spectators with the learned potential PET-MAD (155 atoms): 786 s on 16 vCPUs (AMD EPYC).", "a run of our DFT code that needed more memory, 3 runs (128 to 155 atoms): 355 to 1,646 s each on 16 vCPUs (AMD EPYC, Intel Xeon).", "rev-vdW-DF2 single point on a slab in our DFT code, with a search for lower electronic states, 3 runs (128 to 155 atoms): 435 to 1,397 s each on 32 vCPUs (AMD EPYC, Intel Xeon).", "r²SCAN+rVV10 single point on a slab in our DFT code, with a search for lower electronic states, 2 runs (128 to 155 atoms): 431 to 838 s each on 16 vCPUs (AMD EPYC, Intel Xeon).", "optB88-vdW single point on a slab in our DFT code, with a search for lower electronic states, 2 runs (128 to 155 atoms): 217 to 242 s each on 16 vCPUs (AMD EPYC, Intel Xeon).", "RPBE single point on a slab in our DFT code, with a search for lower electronic states, 2 runs (128 to 155 atoms): 189 to 421 s each on 16 vCPUs (Intel Xeon).", "rev-vdW-DF2 force constants of an adsorbate by finite differences in our DFT code, 5 runs (155 atoms): 1,391 to 4,940 s each on 16 vCPUs (AMD EPYC, Intel Xeon)."]}